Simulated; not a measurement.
{"formula": "Zn3Fe8GaO16", "space_group": "Pm", "property": "band gap and magnetic moments under pressure", "method": {"name": "r²SCAN+U (U = 2.5 eV on Fe), from cells of slightly less and more volume with the shape and atoms relaxed, at 0 K", "program": "dft", "known_error": "In our tests of r²SCAN on nine mostly stiff crystals without moments, the gap's dE/d ln V was on average 1.0 eV from the measured one and its dE/dP 7 meV per GPa, though a soft crystal's error per GPa can be many times that, and those tests say nothing of a magnet's slopes."}, "notes": ["The remaining notes are on the crystal's structure and ground state.", "In our tests on oxides, the gap in r²SCAN with a U missed measured ones by 0.5 eV on average, and was about as often too wide as too narrow.", "r²SCAN+U can choose the wrong magnetic order, or give one to a crystal that really has none.", "With a U, an order of the d orbitals can distort a crystal far more than it really does."], "structure": {"cell": {"a": 5.955, "b": 5.998, "c": 8.425, "beta": 90.21}, "sites": [["Zn", "1a", 0, 0, 0], ["Zn", "1a", 0.4977, 0, 0.2443], ["Zn", "1b", 0.5027, 0.5, 0.4988], ["Fe", "1a", 0.2481, 0, 0.6207], ["Fe", "1a", 0.7437, 0, 0.6229], ["Fe", "1b", 0.2484, 0.5, 0.1243], ["Fe", "1b", 0.7488, 0.5, 0.1239], ["Fe", "2c", 0.4961, 0.2459, 0.8681], ["Fe", "2c", 0.9999, 0.2495, 0.3734], ["Ga", "1b", 0.9927, 0.5, 0.7452], ["O", "1a", 0.2254, 0, 0.3779], ["O", "1a", 0.269, 0, 0.8673], ["O", "1a", 0.729, 0, 0.8647], ["O", "1a", 0.7693, 0, 0.3834], ["O", "1b", 0.2308, 0.5, 0.3627], ["O", "1b", 0.2541, 0.5, 0.8748], ["O", "1b", 0.7383, 0.5, 0.8786], ["O", "1b", 0.7687, 0.5, 0.3598], ["O", "2c", 0.4978, 0.2729, 0.1078], ["O", "2c", 0.5082, 0.238, 0.6347], ["O", "2c", 0.9877, 0.2476, 0.6166], ["O", "2c", 0.9986, 0.2709, 0.1321]], "relaxed_in": "r²SCAN+U (U = 2.5 eV on Fe)", "starting_structure": "a guess, made by putting other elements into another crystal's structure, and relaxing or resizing it with learned potentials"}, "values": {"gap_slope_with_pressure_meV_per_GPa": -12.3, "gap_slope_with_log_volume_eV": 2.28, "least_direct_gap_slope_with_log_volume_eV": null, "log_moment_slope_with_log_volume": 0.05, "hydrostatic_bulk_modulus_GPa": 185}, "ground_state": {"method": "r²SCAN+U", "program": "dft", "energy_above_hull_meV_per_atom": 16, "band_gap_eV": 0.26, "magnetic_order": "ferrimagnetic"}, "notes_on_the_results": {"notes": ["With 1% less and more volume (steps of 0.01 in ln V), and the shape and atoms relaxed, in the same magnetic order, the pressure changes by +1.89 and −1.81 GPa, which is a bulk modulus of 185 GPa. Each 1% of volume changes a by 0.36%, b by 0.33% and c by 0.31%, and the angles too.", "The r²SCAN+U gap changes by −23 meV when squeezed and by +23 meV when stretched, so dE/d ln V is 2.28 eV and dE/dP is −12.3 meV per GPa.", "The least direct gap is given no slope, since the cell folds the bands of a smaller one.", "The integral of the spin density's size, which is 1.34 μB per atom, changes by −0.05% when squeezed and by +0.05% when stretched, so d ln m/d ln V is 0.05. The net moment doesn't change.", "The remaining notes are on the crystal's structure and ground state.", "The crystal's relaxation began in space group P-4m2 with 28 atoms in the primitive cell, and didn't keep that symmetry.", "Against the structure on which the magnetic orders were first compared, the lowest one's relaxation shifts atoms by up to 0.07 Å."]}, "run_times": {"this_property": ["r²SCAN+U relaxation in a fixed cell, 7 runs (56 atoms, 80 k-points, spin-polarised): from 3.5 min (1 step) to 15 min (7 steps) on 16 vCPUs (AMD EPYC), summing to 63 min.", "r²SCAN+U single point, 3 runs (28 atoms, 140 k-points, spin-polarised): 53 to 69 s each on 16 vCPUs (AMD EPYC), summing to 3.1 min.", "r²SCAN+U single point with band energies, 2 runs (28 atoms, 140 k-points, bands at 149 k-points, spin-polarised): 2.2 to 2.5 min each on 16 vCPUs (AMD EPYC).", "Together these used 19 vCPU-hours."]}}